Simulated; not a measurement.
{"formula": "Pb2(C2O4)Br2", "space_group": "C2/m", "property": "relaxed structure and formation energy", "method": {"name": "r²SCAN+rVV10", "program": "dft", "known_error": "On layered crystals in our tests, it missed measured formation enthalpies by 0.08 eV per atom and volumes by 1.9% on average. Its competing phases and elements may have used any of our builds. Put on one zero, their energies agreed within 0.13 meV per atom in nine of ten, but about one magnetic run in fifty ended in another state."}, "notes": ["The values with spin–orbit coupling rest on a further run, with no atom moved. All the others leave it out. In our tests on four compounds of Pb, formation energies lay 0.12 eV per atom below measured enthalpies on average without the coupling, and 0.03 below with it.", "The hull is built from a list of measured and predicted phases of these elements, in the same method. Most of those were relaxed by a learned potential and then loosely by DFT, which in a few left the potential's cell as it was.", "Without spin–orbit coupling, which lowers free atoms of Tl, Pb, Bi and Po, the cohesive energy is too high.", "Our list of phases has no other structure of this formula, so none was compared.", "The gap in r²SCAN+rVV10 is typically 20 to 30% too narrow, by our tests.", "With spin–orbit coupling a gap in r²SCAN+rVV10 is usually too narrow, so it needn't be nearer the real one than the gap without."], "values": {"formation_energy_eV_per_atom": -1.261, "energy_above_hull_meV_per_atom": 45, "cohesive_energy_eV_per_atom": 4.86, "band_gap_eV": 2.95, "gap_is_direct": false, "least_direct_gap_eV": 3.06, "density_g_per_cm3": 6.36, "volume_Å3_per_atom": 17.3, "magnetic_order": "none", "formation_energy_with_spin_orbit_eV_per_atom": -1.194, "band_gap_with_spin_orbit_eV": 2.83, "least_direct_gap_with_spin_orbit_eV": 2.95, "dimensions_of_bonding": 3, "is_polar": false, "nearest_neighbours_Å": {"C–O": 1.26, "Pb–O": 2.51, "Pb–Br": 3.11}, "neighbours": {"Pb": "4 O (2 at 2.51 and 2 at 2.73 Å) and 5 Br at 3.11 to 3.44 Å", "C": "2 O at 1.26 Å (125° apart) and 1 C at 1.55 Å", "O": "1 C at 1.26 Å and 2 Pb at 2.51 and 2.73 Å", "Br": "5 Pb at 3.11 to 3.44 Å"}, "shortest_distances_of_other_pairs_Å": {"Pb–C": 3.29}, "lowest_mixture_of_other_formulas": [{"formula": "Pb2(CO3)Br2", "space_group": "P4/mbm", "share_of_atoms": 0.8, "formation_energy_eV_per_atom": -1.373, "structure_is_from": "the Materials Project"}, {"formula": "CO2", "space_group": "Pa-3", "share_of_atoms": 0.15, "formation_energy_eV_per_atom": -1.384, "structure_is_from": "the Materials Project"}, {"formula": "C", "share_of_atoms": 0.05}], "energy_above_that_mixture_meV_per_atom": 45}, "structure": {"cell": {"a": 5.981, "b": 5.95, "c": 9.775, "beta": 95.96}, "sites": [["Pb", "4i", 0.273, 0, 0.7361], ["C", "4g", 0, 0.1305, 0], ["O", "8j", 0.0592, 0.2278, 0.8956], ["Br", "4i", 0.2308, 0, 0.3828]], "relaxed_in": "r²SCAN+rVV10", "before_relaxation": {"source": "a calculated one from the Alexandria database", "space_group": "C2/m", "cell": {"a": 6.16, "b": 6.123, "c": 10.103, "beta": 95.76}, "sites": [["Pb", "4i", 0.2376, 0, 0.7363], ["C", "4g", 0, 0.1272, 0], ["O", "8j", 0.0538, 0.2234, 0.8969], ["Br", "4i", 0.2322, 0, 0.3813]]}}, "notes_on_the_results": {"notes": ["DFT reaches this structure both by itself and after a learned potential has taken the relaxation's first steps. No distortion of lower symmetry was looked for, except any that an order of spins or orbitals brings, so the crystal may be unstable against one.", "Through its 4 O and 5 Br, Pb shares faces with 4 Pb, edges with 4 Pb, and corners with 4 Pb. That count leaves out C.", "The formation energy is relative to fcc Pb, graphite, O₂ molecules and solid Br₂.", "No moments survive from a start with parallel spins.", "The band gap is indirect, from a point near k = (0.42, 0.38, −0.47) to a point near k = (0.19, 0, −0.44). The least direct gap lies at a point near k = (0.1, 0, 0.22). Here k is in the reciprocal axes of the conventional cell."]}, "run_times": {"relaxation_and_ground_state": ["The learned potential PET-MAD, first guess at the structure, which DFT may not use (10 atoms): 13 s on 4 vCPUs (Intel Xeon).", "r²SCAN+rVV10 single point, 3 runs (10 atoms): from 8 s (36 k-points) to 18 s (64 k-points, spin-polarised) on 4 vCPUs (Intel Xeon), summing to 42 s.", "r²SCAN+rVV10 relaxation, 2 runs (10 atoms): 6 s (256 k-points, 2 steps) and 7 s (64 k-points, 9 steps) on 16 vCPUs.", "r²SCAN+rVV10 relaxation, 2 runs (10 atoms): 12 s (36 k-points, 3 steps) and 19 s (32 k-points, 7 steps) on 4 vCPUs (Intel Xeon).", "r²SCAN+rVV10 single point with band energies (10 atoms, 64 k-points, bands at 118 k-points): 7 s on 16 vCPUs (Intel Xeon).", "r²SCAN+rVV10 single point with band energies, 2 runs (10 atoms, 64 k-points): 12 s (bands at 15 k-points) and 18 s (bands at 51 k-points) on 4 vCPUs (Intel Xeon).", "r²SCAN+rVV10+SOC single point with band energies, 2 runs (10 atoms, 36 k-points): 5 s (bands at 14 k-points) and 14 s (with a search for the band edges over many further k-points) on 16 vCPUs (Intel Xeon).", "Together these used 18 vCPU-minutes."]}}